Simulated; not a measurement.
{"formula": "LaIr", "space_group": "Pnma", "property": "plasma frequency and Fermi velocity", "method": {"name": "r²SCAN", "program": "The DFT code and BoltzTraP2 26.3.1", "known_error": "In our tests on 28 metals, its plasma frequencies missed the measured ones by 13% in the median and were mostly too high, most of all in the magnets Fe and FeSn, at 1.7 and 2.6 times the measured."}, "notes": ["BoltzTraP2 interpolated the bands from 192 irreducible k-points. The sums over the Fermi surface are at 300 K, without spin–orbit coupling. The plasma frequency is Drude's, unscreened. All electrons are taken to have one mean free path λ, which isn't calculated. Correlations that make electrons heavier are left out."], "values": {"plasma_frequency_eV": 2.36, "rms_fermi_velocity_1e5_m_per_s": 4.14, "resistivity_times_mean_free_path_1e-16_ohm_m2": 39.9, "lowest_plasma_frequency_eV": 1.89, "highest_plasma_frequency_eV": 3.03, "resistivity_times_mean_free_path_along_best_axis_1e-16_ohm_m2": 25.6, "resistivity_times_mean_free_path_along_worst_axis_1e-16_ohm_m2": 60.8}, "structure": {"cell": {"a": 7.74, "b": 4.209, "c": 5.896}, "sites": [["La", "4c", 0.1775, 0.25, 0.1379], ["Ir", "4c", 0.0519, 0.25, 0.6436]], "relaxed_in": "r²SCAN", "starting_structure": "a calculated one from the Alexandria database"}, "ground_state": {"method": "r²SCAN", "program": "dft", "energy_above_hull_meV_per_atom": 81, "magnetic_order": "none"}, "notes_on_the_results": {"notes": ["The plasma frequency is 3.03 eV along b, 1.98 along a and 1.89 along c, with a root mean square of 2.36. On their own k-mesh, these sums have 0.30 states per eV and atom at the Fermi level.", "The resistivity times λ is 25.6 × 10⁻¹⁶ Ω m² along b, 50.7 along a and 60.8 along c, with a harmonic mean of 39.9.", "The remaining notes are on the crystal's structure and ground state.", "The crystal lies 81 meV per atom above another structure of this formula, one from Alexandria in space group P6_3/mmc."]}, "run_times": {"this_property": ["r²SCAN single point with band energies (8 atoms, 240 k-points, bands at 84 k-points): 31 s on 4 vCPUs (Intel Xeon).", "r²SCAN single point with band energies, 2 runs (8 atoms, 240 k-points): 12 s (bands at 192 k-points) and 30 s (bands at 320 k-points) on 16 vCPUs (Intel Xeon).", "BoltzTraP2, band interpolation and Boltzmann transport, 2 runs (8 atoms): 5 s (6 bands, 192 irreducible k-points) and 6 s (5 bands, 84 irreducible k-points) on 4 vCPUs (AMD EPYC).", "Together these used 14 vCPU-minutes."]}}